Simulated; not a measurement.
{"formula": "C12H8N2O4S3", "space_group": "P2_12_12", "property": "spin–orbit splittings at the band edges", "method": {"name": "r²SCAN with spin–orbit coupling", "program": "dft", "known_error": "In our tests on 11 semiconductors with no atom heavier than tellurium, r²SCAN's split-off energies were typically 5% under the measured ones (in Carrier and Wei, arXiv:cond-mat/0403409), while its gaps are usually too narrow, and its spin splittings have had only one test against measurement (Sakano et al., arXiv:1205.3005)."}, "notes": ["The bands, and so the gap, were made self-consistent with spin–orbit coupling, with no atom moved.", "Coordinates of k are in the reciprocal axes of the conventional cell.", "The remaining notes are on the crystal's structure and ground state.", "In a crystal of molecules, the gap in r²SCAN+rVV10 was typically 35 to 45% narrower than by G₀W₀ in our tests."], "structure": {"cell": {"a": 11.942, "b": 13.364, "c": 4.045}, "sites": [["C", "4c", 0.1064, 0.3971, 0.2496], ["C", "4c", 0.1536, 0.4709, 0.449], ["C", "4c", 0.1686, 0.8838, 0.5366], ["C", "4c", 0.1707, 0.3161, 0.1578], ["C", "4c", 0.2189, 0.8091, 0.7337], ["C", "4c", 0.2356, 0.9651, 0.4502], ["H", "4c", 0.0206, 0.4018, 0.165], ["H", "4c", 0.1045, 0.5346, 0.5289], ["H", "4c", 0.1374, 0.2575, 0.0013], ["H", "4c", 0.2016, 0.0236, 0.2949], ["O", "4c", 0.0615, 0.7115, 0.713], ["O", "4c", 0.1977, 0.662, 0.0261], ["N", "4c", 0.1563, 0.7222, 0.8316], ["S", "2a", 0, 0, 0.1221], ["S", "4c", 0.0266, 0.8741, 0.4101]], "relaxed_in": "r²SCAN+rVV10", "starting_structure": "a measured one from the Crystallography Open Database"}, "values": {"r²SCAN_gap_without_the_coupling_eV": 2.25, "r²SCAN_gap_with_the_coupling_eV": 2.24, "valence_top_at": "near k = (0.33, 0, 0.5)", "conduction_bottom_at": "zone-boundary point k = (0.5, 0.5, 0.5)", "valence_spin_splitting_meV": 17, "valence_spin_splitting_coefficient_α_eV_Å": 0.13, "conduction_spin_splitting_meV": 0}, "ground_state": {"method": "r²SCAN+rVV10", "program": "dft", "energy_above_hull_meV_per_atom": 447, "magnetic_order": "none"}, "notes_on_the_results": {"notes": ["Without the coupling, neither edge is a threefold level that lies clear of the other bands, so no split-off energy is given.", "Spins at the valence edge: the band's two branches lie 17 meV apart. The edge lies 0.088 Å⁻¹ from the zone-boundary point k = (0.5, 0, 0.5), where time reversal makes them meet, and 7.4 meV higher than the band there. Near that point they part by 2αk, with a linear coefficient α of 0.13 eV Å along [1 0 0] and next to nothing across it. The spins keep mostly to one axis, along [1 0 0]. Their component along it makes up 100% of their squared length, with each direction of k weighted by its splitting squared. Rashba's pattern makes up 0% of the spins' squared length, with the same weights.", "Spins at the conduction edge: the band's two branches lie within 1 meV of each other. At the zone-boundary point k = (0.5, 0.5, 0.5) the level is fourfold, or nearly, so no one linear coefficient describes it."]}, "run_times": {"this_property": ["r²SCAN single point (58 atoms, 20 k-points): 35 s on 4 vCPUs (Intel Xeon).", "r²SCAN single point (58 atoms, 72 k-points): 18 s on 16 vCPUs (AMD EPYC).", "r²SCAN single point with band energies, 3 runs (58 atoms, 20 k-points): from 25 s (bands at 10 k-points) to 56 s (bands at 50 k-points) on 16 vCPUs (Intel Xeon), summing to 2.1 min.", "r²SCAN+SOC single point with band energies (58 atoms, 20 k-points, with a search for the band edges over many further k-points): 6.2 min on 16 vCPUs (Intel Xeon).", "Together these used 2.3 vCPU-hours."]}}